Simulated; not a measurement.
{"formula": "MgTi2O2(PO4)2", "space_group": "P2_1/c", "property": "quasiparticle band gap", "method": {"name": "G₀W₀ from r²SCAN with the DFT code's correction for the incomplete basis, without phonons or spin–orbit coupling", "program": "The DFT code, with the basis correction from", "known_error": "In our tests on 28 compounds of Ti, V or Cr, G₀W₀ from r²SCAN with the basis correction and the self-energy's diagonal alone missed 9 measured band gaps by 0.3 eV on average (by 6% in the median) and by 0.9 at worst, and was too wide in 7 and too narrow in 2. It lay from 0.27 eV below to 2.61 eV above the 19 measured optical gaps, which excitons can lower, and differed from them by 32% in the median. Spin–orbit coupling was included in 24 of those tests."}, "notes": ["Excitons absorb light below this gap: by some tens of meV in a covalent semiconductor, by up to several tenths of an eV in an oxide, and by 1 to 4 eV where molecular ions or separate groups, such as NO₂⁻ or VO₄³⁻, hold them.", "Coordinates of k are in the reciprocal axes of the conventional cell."], "structure": {"cell": {"a": 7.36, "b": 7.404, "c": 7.323, "beta": 119.47}, "sites": [["Mg", "2a", 0, 0, 0], ["Ti", "4e", 0.2665, 0.2225, 0.793], ["P", "4e", 0.2444, 0.6216, 0.9947], ["O", "4e", 0.0593, 0.7481, 0.4134], ["O", "4e", 0.2139, 0.0034, 0.3136], ["O", "4e", 0.2313, 0.1607, 1.0015], ["O", "4e", 0.2592, 0.5083, 0.1768], ["O", "4e", 0.443, 0.7336, 0.0716]], "relaxed_in": "r²SCAN", "starting_structure": "a calculated one from the Materials Project"}, "values": {"band_gap_eV": 5.8, "gap_type": "indirect", "valence_top_at": "zone-boundary point k = (0.5, 0.5, 0)", "conduction_bottom_at": "Γ", "least_direct_gap_eV": 5.9, "least_direct_gap_at": "near k = (0.47, 0.35, 0.06)", "numerical_error_eV": 0.25, "quasiparticle_weight_at_valence_top": 0.76, "quasiparticle_weight_at_conduction_bottom": 0.74, "gap_between_the_same_states_in_r²SCAN_eV": 3.7, "gap_between_the_same_states_with_bare_exchange_eV": null}, "measured": ["Measured: band gap 3.37 eV (powder, diffuse reflectance)."], "ground_state": {"method": "r²SCAN", "program": "dft", "energy_above_hull_meV_per_atom": 0, "band_gap_eV": 3.69, "magnetic_order": "none"}, "notes_on_the_results": {"notes": ["On 20 k-points, with the screening and the empty bands cut off at 100 eV, G₀W₀'s gap is an unconverged 5.89 eV between the final edge states. Extrapolating the mesh, from 8 and 20 points, changes that by −0.01 eV. The DFT code's own correction for the incomplete basis, taken from two further runs on that finer mesh, one without it and one with it and with the program's own choice of bands and screening cutoff, changes it by −0.08 eV. An edge lies between the mesh's points, where the correction is interpolated. The numerical error is about ±0.25 eV, mostly from the basis. The basis's share of that error isn't measured for this crystal, but is taken as 40% of the correction, and at least 0.25 eV.", "An edge lies at a k-point that only the coarser mesh has, so the gap with bare exchange isn't given.", "The compact d levels of Ti converge very slowly with the basis in GW, so where they form a band edge, the gap rests on the DFT code's correction for that basis, and may be off by a few tenths of an eV. Its accuracy isn't established for Ti, where the error may be larger.", "As is usual, this G₀W₀ takes only the self-energy's diagonal, and linearises the quasiparticle equation. The weights Z are from the runs without the basis correction.", "The DFT code gives the quasiparticle levels and their correction for the basis, and our own scripts extrapolate them in k-points and interpolate them onto a denser mesh of k-points."]}, "run_times": {"this_property": ["G₀W₀@r²SCAN quasiparticle energies with their ground state, 2 runs (30 atoms, 893 bands, 100 eV screening cutoff): 23 s (2×2×2 k-mesh) and 43 s (20 k-points) on 16 vCPUs (AMD EPYC).", "r²SCAN single point with band energies (30 atoms, 36 k-points, bands at 7 k-points): 8 s on 16 vCPUs (AMD EPYC).", "G₀W₀@r²SCAN quasiparticle energies without the basis correction, with their ground state (30 atoms, 20 k-points, 893 bands, 100 eV screening cutoff): 1.7 min on 4 vCPUs (Intel Xeon).", "G₀W₀@r²SCAN quasiparticle energies with the basis correction, with their ground state (30 atoms, 20 k-points, 591 bands, 100 eV screening cutoff): 2.0 min on 4 vCPUs (Intel Xeon).", "Together these used 34 vCPU-minutes."]}}